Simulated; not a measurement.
{"subject": "Diffusion of one Ti adatom on Co(0001)", "series": ["Adatoms on Co(0001), in which the adatom changes", "Ti adatoms on metals' close-packed faces, in which the substrate's metal changes"], "substrate": "The cell has Co₆₄ and one adatom, in 10.06 × 10.06 Å at 60°, and is 22.0 Å high. It was cut from the hcp crystal (a = 2.516 Å in RPBE, and r²SCAN+rVV10's c/a of 1.626), with close-packed rows along x, and its lowest 32 atoms are held. In RPBE the slab's moments of over 0.3 μB are all parallel. The clean slab was relaxed in each semilocal method, also from one random shake, which found nothing lower by over 0.02 eV. No other reconstruction was tried, whatever the real face does.", "method": {"RPBE": "Plane-wave PAW in the DFT code, with a cutoff of 420 eV (the middle of a smooth one), 3 × 3 k-points centred on Γ, Gaussian smearing of 0.15 eV extrapolated to zero, and a dipole correction. Spin is collinear, with a free moment. Each site and saddle is converged to 0.03 eV/Å on DFT's own forces, and each saddle's DFT curvature along its path is negative or nearly zero, unless a doubt says otherwise. Forces had an SCF tolerance of 1e-6 eV an atom, which is looser than the default. Each energy had the default, and the program's search for lower electronic states. In a magnetic slab that search keeps the order of the slab's moments.", "r²SCAN+rVV10": "Converged in the same way at its own lattice constant (-2.1%), with a cutoff of 510 eV. Its points began at RPBE's, and it had no search of its own for other sites or paths.", "search": "The learned potential PET-OMat-S v1.0.0, corrected to this case's 11 RPBE points, proposed the structures. From 6 unlike places it found 2 sites and traced 2 paths between sites, and 5 exchanges with one surface atom, of which DFT followed the lowest if it came within about 0.6 eV of the hops. Every energy here is DFT's, but which sites a saddle joins, and the stability of each point in other directions, rest on that corrected potential. An exchange that DFT didn't follow can still end far below the adatom's lowest site.", "left_out": "The energies have no zero-point or thermal part, and no spin–orbit coupling. The cell is neutral, and the surface has no defects but those named."}, "known_errors": ["Against 87 measured barriers on flat faces, mostly of metals, r²SCAN+rVV10's median error is 26% (0.08 eV), more often too high than too low, which misses our mark of 20%. Between cases that share an adatom or a substrate and differ by over 0.1 eV, it has the right order in 169 of 186 pairs, with a mean error of 47% of the mean difference. The measurements have errors too, and those of different laboratories sometimes differ severalfold. On the 67 that all three have, the median errors are 25% in r²SCAN+rVV10, 26% in PBEsol and 19% in RPBE.", "Against 26 measured adsorption energies of metal atoms, nearly all on metals, r²SCAN+rVV10's median error is 26% (0.53 eV; always guessing the measured median gives 15%), and it binds too strongly in 21. That misses our mark of 10%.", "A harder search from other starts, begun on another potential, was made for 24 random cases of this sort. It changed none of 31 barriers by over 0.03 eV, and 2 more had a value in only one of the searches. Rearranged structures are only met by chance, and it met one over 0.1 eV below the usual search's lowest in 1 of those cases. In one its lowest site was 1.6 eV (20%) higher.", "In 15 random cases on flat metals, two more layers with a finer k-mesh and more vacuum changed barriers by a mean of 0.01 eV (2% of their mean size) and at most 0.03 eV, and adsorption energies by a mean of 0.04 eV (1% or less of their mean size) and at most 0.14 eV. In 1 case the larger cell gave no barrier. In one more the two cells' lowest sites were unlike structures, 2.8 eV apart.", "In 11 random cases on flat metals, a wider cell changed barriers by a mean of 0.01 eV (3% of their mean size) and at most 0.07 eV, and adsorption energies by a mean of 0.04 eV (1% of their mean size) and at most 0.11 eV. In one more the two cells' lowest sites were unlike structures, 1.1 eV apart."], "meanings": "An adsorption energy is from the clean slab and the free atom, and is negative where the atom binds. A barrier for hopping is the highest saddle on the lowest route that was found from the adatom's lowest site to a copy of it, less that site's energy. A structure counts as rearranged, and not as a site, if an atom of the slab has left its place, or if the adatom lies over 2 Å below where it would touch the slab from above (by covalent radii).", "energies_eV": {"barrier for hopping, in the easiest direction": {"RPBE": 0.182, "r²SCAN+rVV10": 0.115}, "adsorption energy": {"RPBE": -4.792, "r²SCAN+rVV10": -4.983}}, "rates_per_second": {"about": "At 25, 100, 250 and 400 °C, for crossing one copy of that saddle from the site that its barrier counts from, by transition-state theory with no tunnelling or recrossing. Every method takes RPBE's prefactors, which treat the adatom alone, on a held slab, as a quantum harmonic oscillator. The prefactors haven't been checked against measurements, and an error of 0.1 eV in a barrier changes a rate 49-fold at 25 °C and 5.6-fold at 400 °C.", "hopping, in the easiest direction": {"prefactor": "2.9e12, 2.9e12, 2.9e12, 2.9e12 (from vibrations of 2.6, 2.6 and 7.5 THz at the site, and 2.4 and 7.3 THz across the saddle)", "note": "The barrier is under 3 kT from 250 °C in r²SCAN+rVV10. The motion is then no longer by separate hops, and the rate is only a scale.", "RPBE": "2.4e9, 1.0e10, 5.1e10, 1.2e11", "r²SCAN+rVV10": "3.3e10, 8.1e10, 2.2e11, 4.0e11"}}, "routes_in_RPBE": {"barrier for hopping, in the easiest direction": "Routes of this height span the whole plane. On the corrected potential one of them has 2 moves, of 1.4 and 1.5 Å, and advances by (1.3, -2.2) Å."}, "sites_and_saddles_in_RPBE": {"lowest site": {"place": "an hcp hollow (above an atom of the second layer)", "nearest_neighbours_A": "3 Co at 2.27", "height_over_the_clean_slab's_outermost_atom_A": 1.71, "most_displaced_atom_of_the_slab": "Co, by 0.05 Å", "adatom's_Bader_charge_e": 0.94, "adatom's_Hirshfeld_moment_muB_along_the_top_layer's": -1.14, "change_in_the_work_function_eV": -1.0, "atoms_around_the_adatom_A": "Ti 0.00 0.00 0.00; Co 1.30 -0.75 -1.70; Co -1.30 -0.75 -1.70; Co 0.00 1.51 -1.70; Co 2.49 1.44 -1.68; Co 0.00 -2.88 -1.68; Co -2.49 1.44 -1.68; Co 0.00 0.00 -3.67"}, "saddle of the hop": {"energy_over_the_lowest_site_eV": 0.182, "place": "0.3 Å from an fcc hollow (above no atom of the second layer)", "nearest_neighbours_A": "1 Co at 2.23, 1 Co at 2.24, 1 Co at 2.43", "height_over_the_clean_slab's_outermost_atom_A": 1.76, "most_displaced_atom_of_the_slab": "Co, by 0.05 Å", "adatom's_Bader_charge_e": 0.93, "adatom's_Hirshfeld_moment_muB_along_the_top_layer's": -1.23, "change_in_the_work_function_eV": -1.04, "adatom's_rough_share_of_the_motion_along_the_path": 0.94, "atoms_around_the_adatom_A": "Ti 0.00 0.00 0.00; Co 1.06 0.89 -1.76; Co -0.25 -1.37 -1.76; Co -1.50 0.85 -1.71; Co 2.26 -1.32 -1.72; Co -0.24 3.02 -1.73; Co -2.74 -1.32 -1.73; Co 1.03 -0.61 -3.73; Co 3.53 0.85 -1.75; Co 1.02 -3.50 -1.75; Co -0.24 1.58 -3.73; Co -1.50 -0.60 -3.73; Co 2.28 3.03 -1.76; Co -1.49 -3.50 -1.76"}}, "clean_surface": {"work_function_eV": {"RPBE": 4.75, "r²SCAN+rVV10": 5.11}, "top_layer's_d_band_centre_from_the_Fermi_level_eV": {"RPBE": {"Co": -1.36}}, "largest_Hirshfeld_moment_of_an_atom_muB": {"RPBE": 1.77, "r²SCAN+rVV10": 1.87}}, "free_atom": {"moment_muB": {"RPBE": 3.7, "r²SCAN+rVV10": 4.0}, "note": "Each is that method's lowest state, while the real atom has 2 unpaired electrons (by ASE's table)."}, "run_times": ["r²SCAN+rVV10 relaxation of a bulk metal in the DFT code (2 atoms): 14 s on 8 vCPUs (AMD EPYC).", "r²SCAN+rVV10 relaxation of a clean slab (64 atoms): 1,000 s on 16 vCPUs (AMD EPYC).", "RPBE relaxation of a bulk metal in the DFT code (2 atoms): 13 s on 8 vCPUs (AMD EPYC).", "RPBE relaxation of a clean slab, 2 runs (64 atoms): 28 to 134 s each on 16 vCPUs (AMD EPYC).", "search for sites and paths on the learned potential PET-OMat-S v1.0.0 (65 atoms): 139 s on 8 vCPUs (Intel Xeon).", "RPBE single points that steer the search in the DFT code, 2 runs (65 atoms): 363 to 677 s each on 16 vCPUs (Intel Xeon, Intel Xeon Platinum 8375C).", "search for sites and paths on the learned potential PET-OMat-S v1.0.0, corrected to the DFT points so far, 3 runs (65 atoms): 93 to 276 s each on 8 vCPUs (AMD EPYC, Intel Xeon).", "RPBE points that settle a minimum, and its search for lower states, in the DFT code, 2 runs (65 atoms): 247 to 288 s each on 16 vCPUs (AMD EPYC).", "RPBE points that settle a saddle, and its search for lower states, in the DFT code (65 atoms): 523 s on 16 vCPUs (Intel Xeon).", "RPBE single point of a clean slab, with the search for lower states, in the DFT code (64 atoms): 142 s on 16 vCPUs (AMD EPYC).", "RPBE states of a free atom in the DFT code (1 atoms): 65 s on 8 vCPUs (AMD EPYC).", "RPBE single points for the adatom's vibrations in the DFT code, 2 runs (65 atoms): 625 to 827 s each on 16 vCPUs (Intel Xeon).", "r²SCAN+rVV10 single point of a clean slab, with the search for lower states, in the DFT code (64 atoms): 250 s on 16 vCPUs (AMD EPYC).", "r²SCAN+rVV10 states of a free atom in the DFT code (1 atoms): 75 s on 8 vCPUs (AMD EPYC).", "r²SCAN+rVV10 points that settle a minimum, and its search for lower states, in the DFT code, 2 runs (65 atoms): 1,039 to 1,134 s each on 16 vCPUs (AMD EPYC 9755, Intel Xeon).", "r²SCAN+rVV10 points that settle a saddle, and its search for lower states, in the DFT code (65 atoms): 689 s on 16 vCPUs (Intel Xeon)."]}